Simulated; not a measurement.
{"formula": "TlRhVCl6", "space_group": "P312", "property": "magnetic ground state among collinear orders", "method": {"name": "r²SCAN+U+rVV10 (U = 1 eV on V)", "program": "dft", "known_error": "On oxides and halides with a U in our tests, it told rightly whether a magnet has a net moment or is an antiferromagnet in 158 of 184, missed measured ordered moments by 0.3 μB on average, and gave an order to 10 of 11 that really have none. Its competing phases and elements may have used any of our builds. Put on one zero, their energies agreed within 0.13 meV per atom in nine of ten, but about one magnetic run in fifty ended in another state."}, "notes": ["The moments are spins alone, and a site's is that within a sphere whose radius is about 0.4 of its atom's shortest bond.", "The values with spin–orbit coupling rest on a further run, with no atom moved and the spins started along c. All the others leave it out.", "In our tests on five chlorides and bromides, the gap in r²SCAN with a U was up to 1.5 eV too narrow."], "caution": "Some of these results are doubtful; see the notes after them.", "values": {"magnetic_order": "ferromagnetic", "kind_of_order_is_decided_in_this_method": false, "net_moment_μB_per_formula_unit": 3.0, "magnetisation_T": 0.15, "site_moments_μB": {"Rh": 0.08, "V": 2.43}, "with_spin_orbit": {"sizes_of_spin_moments_μB": {"V": 2.43}, "net_spin_moment_μB_per_formula_unit": 3.0}, "without_it_on_the_same_k_points": {"sizes_of_spin_moments_μB": {"V": 2.43}, "net_spin_moment_μB_per_formula_unit": 3.0}, "list_of_orders": [{"order": "parallel spins", "energy_meV_per_magnetic_atom": 0}, {"order": "spins opposed in none of the V–V pairs at 6.22 Å and all at 7.08 Å", "energy_meV_per_magnetic_atom": 0.1}, {"order": "spins opposed in 2/3 of the V–V pairs at 6.22 Å and all at 7.08 Å", "energy_meV_per_magnetic_atom": 1.7}, {"order": "spins opposed in 2/3 of the V–V pairs at 6.22 Å and none at 7.08 Å", "energy_meV_per_magnetic_atom": 1.8}]}, "structure": {"cell": {"a": 6.221, "c": 7.081}, "sites": [["Tl", "1a", 0, 0, 0], ["Rh", "1d", "1/3", "2/3", 0.5], ["V", "1f", "2/3", "1/3", 0.5], ["Cl", "6l", 0.0147, 0.3671, 0.3084]], "relaxed_in": "r²SCAN+U+rVV10 (U = 1 eV on V)", "starting_structure": "a calculated one from the Alexandria database"}, "ground_state": {"method": "r²SCAN+U+rVV10", "program": "dft", "energy_above_hull_meV_per_atom": 43}, "notes_on_the_results": {"notes": ["By their coarse meshes of k-points, the list's energies can be several meV off.", "The magnetic order is undecided, since the lowest states are too close to rank with confidence. One of them has opposed spins and no net moment, and the values are for another.", "This is the lowest state found from five collinear starts. The list's distances and energies, per V, are from rougher runs with fewer k-points, on the structure relaxed from parallel spins. With the full k-points, and relaxed only where that promised a gain, the best other state lies 0.1 meV per V higher. The gap depends on the order: in r²SCAN+U+rVV10 and on the same k-points, another state, with opposed spins and no net moment, has a gap that is 0.10 eV wider. The list leaves out the state without moments, which lies at +2800."]}}